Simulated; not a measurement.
{"formula": "BaSr5Zn6", "space_group": "Cmmm", "property": "Bader charges", "method": {"name": "r²SCAN, with Bader's analysis of the density", "program": "our DFT code", "known_error": "In our tests on over 100 crystals, our DFT code's and VASP's mean charges of an element differed by 0.01 e in the median, and by about 0.3 e at most, in perchlorates, where our DFT code's match a calculation with all the electrons."}, "notes": ["A Bader charge is not an oxidation state: in a salt it's usually smaller, and in an alloy it also counts how the atoms share the space.", "Our own script averages the atoms' charges, and gives any maximum of the density on a bond between two like atoms of a non-metal or metalloid to those atoms.", "Electrons between the atoms, as in an electride, count as an atom's unless the density has a maximum there."], "structure": {"cell": {"a": 5.556, "b": 16.651, "c": 7.806}, "sites": [["Ba", "2a", 0, 0, 0], ["Sr", "2d", 0, 0, 0.5], ["Sr", "4i", 0, 0.3327, 0], ["Sr", "4j", 0, 0.3341, 0.5], ["Zn", "4l", 0, 0.5, 0.2586], ["Zn", "8n", 0, 0.1694, 0.2548]], "relaxed_in": "r²SCAN", "starting_structure": "a calculated one from the Alexandria database"}, "values": {"mean_charges_e": {"Ba": 1.0, "Sr": 1.23, "Zn": -1.19}, "mean_basin_volumes_Å3": {"Ba": 30.1, "Sr": 22.3, "Zn": 36.5}}, "ground_state": {"method": "r²SCAN", "program": "our DFT code", "energy_above_hull_meV_per_atom": 42, "magnetic_order": "none"}, "run_times": {"this_property": ["Our DFT code, r²SCAN single point with Bader charges (12 atoms, 270 k-points): 19 s on 16 vCPUs (AMD EPYC)."]}}